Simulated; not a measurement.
{"formula": "ZrNiSn", "space_group": "F-43m", "property": "cell", "units": {"volume": "Å³ per atom", "a": "Å"}, "notes": ["A calculated cell leaves out zero-point and thermal expansion, unless its method names them.", "The starting structure is a calculated one from the Materials Project, with 3 atoms in the primitive cell.", "A method without structure_from relaxed the crystal itself. Its time sums all of its runs on this crystal, with any search of magnetic orders. A method with structure_from starts from that ground state, whose runs its time leaves out, and so does one with relaxed_again_from, which then relaxes the crystal by its own method. Runs on elements and free atoms, which many crystals share, are mostly left out too. Machines differ, so like runs' times can differ severalfold. K-points are counted before symmetry."], "calculated": {"learned potentials": [{"method": "MACE-MPA-0 (a learned potential that was trained on PBE), at its own relaxed structure and not DFT's", "program": "UPET 0.3.1; MACE 0.3.16; ASE 3.30", "calculation": "a look by learned potentials", "values": {"volume": 19.33}, "vCPU_hours": 0.28, "longest_run": "The learned potentials MACE-MPA-0, PET-MAD, PET-OMat and PET-OMATPES, relaxation in each (1 atom): 26 s on 4 vCPUs (AMD EPYC)", "time_is_shared_with": ["PET-OMATPES", "PET-OMat"]}, {"method": "PET-OMat (a learned potential that was trained on PBE), at its own relaxed structure and not DFT's", "program": "UPET 0.3.1; MACE 0.3.16; ASE 3.30", "calculation": "a look by learned potentials", "values": {"volume": 19.26}, "vCPU_hours": 0.28, "longest_run": "The learned potentials MACE-MPA-0, PET-MAD, PET-OMat and PET-OMATPES, relaxation in each (1 atom): 26 s on 4 vCPUs (AMD EPYC)", "time_is_shared_with": ["PET-OMATPES", "MACE-MPA-0"]}, {"method": "PET-OMATPES (a learned potential that was trained on r²SCAN), at its own relaxed structure and not DFT's", "program": "UPET 0.3.1; MACE 0.3.16; ASE 3.30", "calculation": "a look by learned potentials", "values": {"volume": 19.07}, "vCPU_hours": 0.28, "longest_run": "The learned potentials MACE-MPA-0, PET-MAD, PET-OMat and PET-OMATPES, relaxation in each (1 atom): 26 s on 4 vCPUs (AMD EPYC)", "time_is_shared_with": ["PET-OMat", "MACE-MPA-0"]}], "the local density approximation": [{"method": "LDA", "program": "our DFT code", "values": {"volume": 18.14, "a": 6.015}, "vCPU_hours": 0.029, "longest_run": "Our DFT code, LDA relaxation (3 atoms, 7×7×7 k-mesh, 4 steps): 7 s on 4 vCPUs (Intel Xeon)"}], "GGAs": [{"method": "BLYP", "program": "our DFT code", "values": {"volume": 20.24, "a": 6.239}, "vCPU_hours": 0.033, "longest_run": "Our DFT code, BLYP relaxation (3 atoms, 7×7×7 k-mesh, 6 steps): 10 s on 4 vCPUs (Intel Xeon)"}, {"method": "PBE", "program": "VASP 6.6.1", "values": {"volume": 19.4, "a": 6.151}}, {"method": "PBE", "program": "our DFT code", "values": {"volume": 19.38, "a": 6.15}, "vCPU_hours": 0.029, "longest_run": "Our DFT code, PBE relaxation (3 atoms, 7×7×7 k-mesh, 5 steps): 9 s on 4 vCPUs (Intel Xeon)"}, {"method": "PBEsol", "program": "our DFT code", "values": {"volume": 18.63, "a": 6.069}, "vCPU_hours": 0.03, "longest_run": "Our DFT code, PBEsol relaxation (3 atoms, 7×7×7 k-mesh, 5 steps): 8 s on 4 vCPUs (Intel Xeon)"}, {"method": "PBEsol", "program": "VASP 6.6.1", "values": {"volume": 18.64, "a": 6.071}}, {"method": "revPBE", "program": "our DFT code", "values": {"volume": 19.7, "a": 6.183}, "vCPU_hours": 0.032, "longest_run": "Our DFT code, revPBE relaxation (3 atoms, 7×7×7 k-mesh, 5 steps): 8 s on 4 vCPUs (Intel Xeon)"}, {"method": "RPBE", "program": "our DFT code", "values": {"volume": 19.82, "a": 6.196}, "vCPU_hours": 0.037, "longest_run": "Our DFT code, RPBE relaxation (3 atoms, 7×7×7 k-mesh, 5 steps): 10 s on 4 vCPUs (Intel Xeon)"}], "GGAs with dispersion forces": [{"method": "BEEF-vdW", "program": "VASP 6.6.1", "values": {"volume": 19.64, "a": 6.177}}, {"method": "optB86b-vdW", "program": "VASP 6.6.1", "values": {"volume": 18.96, "a": 6.105}}, {"method": "optB88-vdW", "program": "VASP 6.6.1", "values": {"volume": 19.29, "a": 6.14}}, {"method": "PBE+D3", "program": "our DFT code", "values": {"volume": 18.77, "a": 6.084}, "vCPU_hours": 0.03, "longest_run": "Our DFT code, PBE+D3 single point (3 atoms, 6×6×6 k-mesh, spin-polarised): 7 s on 4 vCPUs (Intel Xeon)"}, {"method": "rev-vdW-DF2", "program": "VASP 6.6.1", "values": {"volume": 19.02, "a": 6.112}}, {"method": "revPBE+D3", "program": "our DFT code", "values": {"volume": 18.54, "a": 6.059}, "vCPU_hours": 0.031, "longest_run": "Our DFT code, revPBE+D3 relaxation (3 atoms, 7×7×7 k-mesh, 5 steps): 8 s on 4 vCPUs (Intel Xeon)"}, {"method": "rVV10", "program": "VASP 6.6.1", "values": {"volume": 19.78, "a": 6.192}}, {"method": "vdW-DF-cx", "program": "VASP 6.6.1", "values": {"volume": 18.73, "a": 6.08}}, {"method": "vdW-DF2", "program": "VASP 6.6.1", "values": {"volume": 20.75, "a": 6.292}}, {"method": "vdW-DF3-opt2", "program": "VASP 6.6.1", "values": {"volume": 18.96, "a": 6.105}}], "meta-GGAs": [{"method": "LAK", "program": "VASP 6.6.1", "values": {"volume": 20.02, "a": 6.216}}, {"method": "MS2", "program": "VASP 6.6.1", "values": {"volume": 18.81, "a": 6.089}}, {"method": "OFR2", "program": "VASP 6.6.1", "values": {"volume": 18.82, "a": 6.09}}, {"method": "r²SCAN", "program": "our DFT code", "values": {"volume": 19.05, "a": 6.114}, "vCPU_hours": 0.051, "longest_run": "Our DFT code, r²SCAN relaxation (3 atoms, 7×7×7 k-mesh, 4 steps): 12 s on 4 vCPUs (Intel Xeon)"}, {"method": "r²SCAN", "program": "VASP 6.6.1", "values": {"volume": 19.06, "a": 6.115}}, {"method": "r²SCAN", "program": "ABINIT 10.8.3", "values": {"volume": 19.07, "a": 6.117}}, {"method": "r²SCAN+D3", "program": "our DFT code", "values": {"volume": 18.78, "a": 6.085}, "vCPU_hours": 0.05, "longest_run": "Our DFT code, r²SCAN+D3 single point (3 atoms, 6×6×6 k-mesh, spin-polarised): 10 s on 4 vCPUs (Intel Xeon)"}, {"method": "r²SCAN+D4", "program": "our DFT code", "values": {"volume": 18.92, "a": 6.1}, "vCPU_hours": 0.048, "longest_run": "Our DFT code, r²SCAN+D4 single point (3 atoms, 6×6×6 k-mesh, spin-polarised): 10 s on 4 vCPUs (Intel Xeon)"}, {"method": "r²SCAN+rVV10", "program": "our DFT code", "values": {"volume": 18.86, "a": 6.094}, "vCPU_hours": 0.074, "longest_run": "Our DFT code, r²SCAN+rVV10 relaxation (3 atoms, 7×7×7 k-mesh, 4 steps): 17 s on 4 vCPUs (Intel Xeon)"}], "hybrid functionals": [{"method": "B3LYP", "program": "our DFT code", "values": {"volume": 19.58, "a": 6.171}, "vCPU_hours": 0.57, "longest_run": "Our DFT code, B3LYP relaxation (3 atoms, 5×5×5 k-mesh, 5 steps): 47 s on 16 vCPUs (AMD EPYC)"}, {"method": "HSE06", "program": "our DFT code", "values": {"volume": 18.87, "a": 6.096}, "vCPU_hours": 0.51, "longest_run": "Our DFT code, HSE06 relaxation (3 atoms, 5×5×5 k-mesh, 4 steps): 32 s on 16 vCPUs (Intel Xeon)"}, {"method": "HSE06+D3", "program": "our DFT code", "values": {"volume": 18.09, "a": 6.01}, "vCPU_hours": 0.5, "longest_run": "Our DFT code, HSE06 single point with band energies (3 atoms, 7×7×7 k-mesh, bands at 2 k-points): 31 s on 16 vCPUs (AMD EPYC)"}, {"method": "HSEsol", "program": "our DFT code", "values": {"volume": 18.4, "a": 6.044}, "vCPU_hours": 0.57, "longest_run": "Our DFT code, HSEsol relaxation (3 atoms, 5×5×5 k-mesh, 5 steps): 47 s on 16 vCPUs (AMD EPYC)"}, {"method": "PBE0", "program": "our DFT code", "values": {"volume": 18.86, "a": 6.094}, "vCPU_hours": 0.53, "longest_run": "Our DFT code, PBE0 single point with band energies (3 atoms, 7×7×7 k-mesh, bands at 2 k-points): 31 s on 16 vCPUs (AMD EPYC)"}, {"method": "r²SCAN0", "program": "our DFT code", "values": {"volume": 18.72, "a": 6.079}, "vCPU_hours": 0.8, "longest_run": "Our DFT code, r²SCAN0 relaxation (3 atoms, 5×5×5 k-mesh, 4 steps): 45 s on 16 vCPUs (AMD EPYC)"}, {"method": "r²SCANh", "program": "our DFT code", "values": {"volume": 18.9, "a": 6.098}, "vCPU_hours": 0.51, "longest_run": "Our DFT code, r²SCANh relaxation (3 atoms, 5×5×5 k-mesh, 4 steps): 27 s on 16 vCPUs (Intel Xeon)"}]}, "without_a_value": [{"methods": ["PBE+U in our DFT code"], "why": "Our set-up doesn't run it: PBE+U's Hubbard U and elements' energies were fitted to oxides, and don't hold in an alloy."}, {"methods": ["AM05 in VASP"], "why": "It gave no result. The electrons did not reach self-consistency."}, {"methods": ["SCAN in VASP"], "why": "Our set-up doesn't run it."}, {"methods": ["revTPSS in VASP"], "why": "Our set-up doesn't run it."}, {"methods": ["r²SCAN-L in VASP"], "why": "Our set-up doesn't run it."}]}